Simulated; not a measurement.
{"formula": "C3H7FeN2O2S", "space_group": "P-1", "property": "relaxed structure and formation energy", "method": {"name": "r²SCAN+rVV10", "program": "dft", "known_error": "On molecular and organic crystals with hydrogen in our tests, none with a Hubbard U, it put 14 formation energies 0.1 eV per atom below their measured enthalpies, and made volumes 5% too small, on average. Its competing phases and elements may have used any of our builds. Put on one zero, their energies agreed within 0.13 meV per atom in nine of ten, but about one magnetic run in fifty ended in another state."}, "notes": ["The hull is built from a list of measured and predicted phases of these elements, in the same method. Most of those were relaxed by a learned potential and then loosely by DFT, which in a few left the potential's cell as it was.", "In our tests the cohesive energies of 22 transition metals missed by 0.4 eV per atom on average, and a compound carries its elements' errors in proportion.", "The formation energy leaves out zero-point energy, which matters with so much hydrogen.", "The cohesive energy is relative to free atoms, and not to free molecules.", "An organic compound can lie far above the hull and still keep, since its bonds change only over high barriers.", "The groups are judged by their atoms' distances, and leave out bonds to metals.", "A label such as C1 counts that element's sites, in the structure's order.", "Our list of phases has no other structure of this formula, so none was compared.", "Without a U, the gap in r²SCAN+rVV10 of a compound with moments on an open d shell can be several times too narrow.", "r²SCAN+rVV10 can choose the wrong magnetic order, or give one to a crystal that really has none."], "caution": "Some of these results are doubtful; see the notes after them.", "values": {"formation_energy_eV_per_atom": -0.215, "energy_above_hull_meV_per_atom": 386, "cohesive_energy_eV_per_atom": 4.14, "band_gap_eV": 1.84, "gap_is_direct": false, "least_direct_gap_eV": 1.86, "density_g_per_cm3": 1.89, "volume_Å3_per_atom": 10.5, "magnetic_order": "antiferromagnetic", "kind_of_order_is_decided_in_this_method": true, "net_moment_μB_per_formula_unit": 0.0, "covalent_groups_of_non_metals_per_formula_unit": {"C3H7S": 1, "NO": 2}, "dimensions_of_bonding": 0, "is_polar": false, "nearest_neighbours_Å": {"C–H": 1.09, "O–N": 1.17, "Fe–N": 1.64, "C–S": 1.83}, "neighbours": {"Fe": "2 N at 1.64 Å (121° apart), 2 S at 2.21 Å and 1 Fe at 2.65 Å [FeN₂S₂ tetrahedron, angles 105 to 121°]", "C1": "2 H at 1.09 Å (107° apart) and 2 C at 1.52 Å (C–C–C 110°)", "C2": "2 H at 1.09 Å (108° apart), 1 C at 1.52 Å and 1 S at 1.83 Å (C–C–S 111°)", "C3": "3 H at 1.09 Å and 1 C at 1.52 Å", "O1 and O2": "1 N at 1.17 Å", "N1 and N2": "1 O at 1.17 Å and 1 Fe at 1.64 Å (O–N–Fe 171 to 172°)", "H1, H2, H3, H4, H5, H6 and H7": "1 C at 1.09 Å", "S": "1 C at 1.83 Å and 2 Fe at 2.21 Å"}, "lowest_mixture_of_other_formulas": [{"formula": "NH4CH2O2N", "space_group": "Ibam", "share_of_atoms": 0.372, "formation_energy_eV_per_atom": -0.731, "structure_is_from": "the Materials Project"}, {"formula": "NH4FeS2", "space_group": "C2/m", "share_of_atoms": 0.25, "formation_energy_eV_per_atom": -0.474, "structure_is_from": "our own calculations"}, {"formula": "C", "share_of_atoms": 0.154}, {"formula": "NH3·H2O", "space_group": "Pbca", "share_of_atoms": 0.109, "formation_energy_eV_per_atom": -0.675}, {"formula": "Fe3O4", "space_group": "Fd-3m", "share_of_atoms": 0.073, "formation_energy_eV_per_atom": -1.677, "structure_is_from": "the Materials Project"}, {"formula": "NH3", "space_group": "P2_13", "share_of_atoms": 0.042, "formation_energy_eV_per_atom": -0.365, "structure_is_from": "the Materials Project"}], "energy_above_that_mixture_meV_per_atom": 386}, "measured": ["Measured at an unlisted temperature: a = 5.002 Å, b = 7.956 Å, c = 9.471 Å, α = 77.80°, β = 80.49° and γ = 79.34° (Wang et al., Dalton Transactions, 2008; COD 7000408). The relaxed volume is 6.4% smaller. In the measured cell, the relaxed fractional coordinates put every atom but H within 0.12 Å of its measured place, and every H within 0.26 Å. A measured place of H is often rough, above all where it was found with X-rays, which hardly see H and put it too near the atom that it is bonded to.", "Measured: volume 11.21 Å³/atom (273 K, diffraction)."], "structure": {"cell": {"a": 4.909, "b": 7.698, "c": 9.267, "alpha": 78.15, "beta": 81.43, "gamma": 80.96}, "sites": [["Fe", "2i", 0.0017, 0.1241, 0.3775], ["C", "2i", -0.0034, 0.251, 0.8442], ["C", "2i", 0.0589, 0.719, 0.3166], ["C", "2i", 0.2032, 0.6201, 0.0729], ["O", "2i", 0.4057, 0.5782, 0.6664], ["O", "2i", 0.4171, 0.1054, 0.1369], ["N", "2i", 0.2497, 0.708, 0.6387], ["N", "2i", 0.2568, 0.1054, 0.2431], ["H", "2i", 0.0266, 0.8874, 0.1027], ["H", "2i", 0.0263, 0.5834, 0.3738], ["H", "2i", 0.1697, 0.6434, 0.9564], ["H", "2i", 0.1776, 0.4811, 0.122], ["H", "2i", 0.2121, 0.2684, 0.8485], ["H", "2i", 0.271, 0.738, 0.3253], ["H", "2i", 0.4183, 0.6369, 0.0767], ["S", "2i", 0.182, 0.1291, 0.5813]], "relaxed_in": "r²SCAN+rVV10", "before_relaxation": {"source": "a measured one from the Crystallography Open Database", "space_group": "P-1", "cell": {"a": 5.002, "b": 7.956, "c": 9.471, "alpha": 77.8, "beta": 80.49, "gamma": 79.34}, "sites": [["Fe", "2i", 0.0001, 0.1239, 0.3783], ["C", "2i", 0.007, 0.2432, 0.8372], ["C", "2i", 0.049, 0.7265, 0.3192], ["C", "2i", 0.1859, 0.6289, 0.0789], ["O", "2i", 0.4068, 0.5771, 0.6613], ["O", "2i", 0.4082, 0.1099, 0.1334], ["N", "2i", 0.2525, 0.707, 0.6348], ["N", "2i", 0.2543, 0.1066, 0.2404], ["H", "2i", 0.0163, 0.8748, 0.1156], ["H", "2i", 0.0288, 0.6079, 0.366], ["H", "2i", 0.1442, 0.6499, 0.9808], ["H", "2i", 0.1628, 0.512, 0.1254], ["H", "2i", 0.1954, 0.2563, 0.8387], ["H", "2i", 0.2364, 0.7417, 0.3209], ["H", "2i", 0.3722, 0.6442, 0.0778], ["S", "2i", 0.1879, 0.1217, 0.5797]]}}, "notes_on_the_results": {"notes": ["DFT reaches this structure both by itself and after a learned potential has taken the relaxation's first steps. No distortion of lower symmetry was looked for, except any that an order of spins or orbitals brings, so the crystal may be unstable against one.", "Some of its opposed spins lie within one molecule or ion, so they may only be paired there, with no long-range order.", "Its volume ends 6% smaller than in the measured structure from which it began. The calculation leaves out thermal and zero-point expansion.", "The strongest bonds, judged by their lengths, form separate Fe₂C₆O₄N₄H₁₄S₂ groups, and the shortest contact between those is H–H at 2.30 Å. Between atoms other than H it is C–O at 3.19 Å.", "The formation energy is relative to ferromagnetic bcc Fe, graphite, O₂ molecules, N₂ molecules, H₂ molecules and orthorhombic S₈.", "The relaxed crystal is itself among the listed phases, and the Materials Project or the COD lists a sample in its space group.", "The band gap is indirect, from the zone-boundary point k = (0.5, 0, 0.5) to the zone-boundary point k = (0, 0.5, 0.5). The least direct gap lies at the zone-boundary point k = (0.5, 0, 0.5). Here k is in the reciprocal axes of the conventional cell."]}, "run_times": {"relaxation_and_ground_state": ["The learned potential PET-OMat, first guess at the structure, which DFT may not use (32 atoms): 18 s on 4 vCPUs (Intel Xeon).", "r²SCAN+rVV10 single point (32 atoms, 24 k-points, spin-polarised): 3 s on one H100 GPU.", "r²SCAN+rVV10 single point (32 atoms, 24 k-points, spin-polarised): 9 s on 16 vCPUs (Intel Xeon Platinum 8488C).", "r²SCAN+rVV10 relaxation, 4 runs (32 atoms): from 4 s (60 k-points, spin-polarised, 2 steps) to 11 s (48 k-points, spin-polarised, 16 steps) on one H100 GPU, summing to 25 s.", "r²SCAN+rVV10 relaxation, 7 runs (32 atoms): from 11 s (30 k-points, 9 steps) to 68 s (112 k-points, spin-polarised, 2 steps) on 16 vCPUs, summing to 4.2 min.", "r²SCAN+rVV10 relaxation (32 atoms, 32 k-points, 5 steps): 45 s on 4 vCPUs (Intel Xeon Platinum 8259CL).", "r²SCAN+rVV10 single point, 35 runs (light settings): from 7 s (32 atoms, 32 k-points) to 64 s (64 atoms, 75 k-points, spin-polarised) on 16 vCPUs, summing to 13 min.", "r²SCAN+rVV10 single point with band energies, 2 runs (32 atoms, 112 k-points, spin-polarised): 63 s (bands at 115 k-points) and 84 s (bands at 47 k-points) on 16 vCPUs.", "Together these used 5.2 vCPU-hours and 28 s of an H100."]}}